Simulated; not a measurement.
{"formula": "Ir2TaIn", "space_group": "P4/mmm", "property": "orbital make-up of the electronic states", "method": {"name": "r²SCAN, with Löwdin's projections of the states", "program": "our DFT code", "known_error": "In our tests on 61 crystals, our DFT code and VASP agreed within 0.05 eV on a centre and 1 point on a share nine times in ten, but another choice of orbitals often changes a share by 10 to 60% of itself, and typically moves a centre by 0.1 eV, or by 0.3 for an early metal's d and 0.7 for a metal's p."}, "notes": ["Our DFT code projects the states on free atoms' orbitals, made orthogonal by Löwdin's method, and our own script averages over energy, so counts and shares are approximate.", "A shell's centre is the mean energy of the middle 80% of its filled states, over all its element's atoms, and its marks are the means around their 10% and 90% points. Its count includes its share of the bonds, so a formally empty shell has one too.", "Energies are from the Fermi level, and states are counted down to −12 eV, or −17 for Ta 5d, In 5s and In 5p. A shell may have gaps between its marks, so its centre is a mean and needn't be a level. Weight in a distant band can pull a mark far out, and the centre too.", "Densities of states are of both spins, and are converged to about 5%, except beside narrow peaks and in dips. Those at the Fermi level are averaged over about 0.1 eV, so beside a steep edge they take in its tail.", "The rest of the states lies in shells that aren't named, such as most elements' outer s, or in no orbital, as between the atoms. Most metals' empty p shells aren't projected on, so their neighbours' counts and shares take in part of that weight.", "These states are calculated without spin–orbit coupling, which would split In 5p, Ir 5d and Ta 5d."], "values": {"filled_shells": {"Ir 5d": {"electrons_per_atom": 8.0, "centre_eV": -3.21, "lower_mark_eV": -5.4, "upper_mark_eV": -1.3}, "Ta 5d": {"electrons_per_atom": 3.8, "centre_eV": -3.35, "lower_mark_eV": -5.7, "upper_mark_eV": -0.4}, "In 5s": {"electrons_per_atom": 1.0, "centre_eV": -7.2, "lower_mark_eV": -10.3, "upper_mark_eV": -2.8}, "In 5p": {"electrons_per_atom": 2.2, "centre_eV": -4.7, "lower_mark_eV": -8.7, "upper_mark_eV": -1.3}}, "states_at_the_fermi_level_per_eV_per_atom": 0.51, "mean_states_per_eV_per_atom_in_ranges_from_the_fermi_level": {"−1.5 to 0 eV": 0.57, "−0.3 to 0 eV": 0.53, "0 to 0.3 eV": 0.45, "0 to 1.5 eV": 0.53}, "shares_at_the_fermi_level_percent": {"Ta 5d": 50, "Ir 5d": 37, "In 5p": 5, "In 5s": 1, "the rest": 8}, "states_at_the_fermi_level_per_eV_per_atom_of_its_element": {"Ir 5d": 0.37, "Ta 5d": 1.01, "In 5s": 0.027, "In 5p": 0.092}}, "structure": {"cell": {"a": 2.952, "c": 7.507}, "sites": [["Ir", "2g", 0, 0, 0.2385], ["Ta", "1c", 0.5, 0.5, 0], ["In", "1d", 0.5, 0.5, 0.5]], "relaxed_in": "r²SCAN", "starting_structure": "a calculated one from the Alexandria database"}, "ground_state": {"method": "r²SCAN", "program": "our DFT code", "energy_above_hull_meV_per_atom": 79, "magnetic_order": "none"}, "notes_on_the_results": {"notes": ["Within 1.5 eV of the Fermi level the density of states, per eV and atom and averaged over about 0.1 eV, is highest (0.83) at the lower end of that range. Within 1.5 eV of the Fermi level it is lowest (0.40) at −0.60 eV."]}, "run_times": {"this_property": ["Our DFT code, r²SCAN single point with density of states (4 atoms, 720 k-points, 4,356-point k-mesh for the density of states): 26 s on 4 vCPUs (Intel Xeon)."]}}